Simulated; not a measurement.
{"series": "added Cl (1/4 for each (1×1) cell), on bare close-packed faces of the class: metal", "what_changes": "the material, and with it the slab's cell and thickness", "about": "These values are gathered from the members' own records, and the series may have further members that aren't given here. A pair of members is compared in the methods that have both. The methods disagree on it if two put it in opposite orders, each by more than any stated margin, and it's otherwise too close to tell if one is within that margin. Signs are counted likewise. A percentage is null where the mean size is within the margin. Agreement between methods doesn't show that they're right.", "quantities": [{"quantity": "the mean energy of 1/2 Cl₂(g) → Cl(surface), in eV", "methods_and_checks": [{"for": ["bare Ag(111), at 3.5 per nm²", "bare Al(111), at 3.6 per nm²", "bare Au(111), at 3.4 per nm²", "bare Cu(111), at 4.6 per nm²", "bare Ir(111), at 3.9 per nm²", "bare Pd(111), at 3.8 per nm²", "bare Pt(111), at 3.7 per nm²", "bare Rh(111), at 4.0 per nm²", "bare Ru(0001), at 4.0 per nm²", "bare Ti(0001), at 3.4 per nm²"], "about": "r²SCAN+rVV10, on the lowest structures that a search on learned potentials and DFT's relaxations found. A mean or a change counts from the starting surface. RPBE and rev-vdW-DF2 are single points on the r²SCAN+rVV10 structures and lattice, and of those only rev-vdW-DF2 has dispersion. The cell keeps the untreated lattice, so a modified layer can be strained. Energies have no zero-point, thermal or spin–orbit terms, and none is a barrier. Against measurements, r²SCAN+rVV10 overbound atoms on metals by a mean 12% of their bonds (28% for halogens), where RPBE erred by 5%, and its shifts of levels were off by 38%. Both missed our marks."}, {"for": ["bare Co(0001), at 4.8 per nm²", "bare Ni(111), at 4.8 per nm²"], "about": "r²SCAN+rVV10, on the lowest structures that a search on learned potentials and DFT's relaxations found. A mean or a change counts from the starting surface. The cell keeps the untreated lattice, so a modified layer can be strained. Energies have no zero-point, thermal or spin–orbit terms, and none is a barrier. Against measurements, r²SCAN+rVV10 overbound atoms on metals by a mean 12% of their bonds (28% for halogens), where RPBE erred by 5%, and its shifts of levels were off by 38%. Both missed our marks."}], "members": [{"member": "bare Ag(111), at 3.5 per nm²", "note": "The added atoms lie on the surface, and break none of its back bonds.", "r²SCAN+rVV10": -2.03, "RPBE": -1.25, "rev-vdW-DF2": -1.67}, {"member": "bare Al(111), at 3.6 per nm²", "note": "Back bonds broken in the cell: 7. Added atoms that lie beneath a neighbour: 0. Atoms other than H, N, O, S and halogens that lie over 1.2 Å from the starting places that they best match: 1 Al (up to 2.4 Å; 1 lifted by over 1.5 Å, and at most 2.0).", "r²SCAN+rVV10": -2.19, "RPBE": -1.79, "rev-vdW-DF2": -2.1}, {"member": "bare Au(111), at 3.4 per nm²", "note": "The added atoms lie on the surface, and break none of its back bonds.", "r²SCAN+rVV10": -1.3, "RPBE": -0.52, "rev-vdW-DF2": -1.03}, {"member": "bare Co(0001), at 4.8 per nm²", "note": "The added atoms lie on the surface, and break none of its back bonds. Its own record lists a doubt.", "r²SCAN+rVV10": -2.67, "RPBE": -1.86, "rev-vdW-DF2": -2.35}, {"member": "bare Cu(111), at 4.6 per nm²", "note": "The added atoms lie on the surface, and break none of its back bonds.", "r²SCAN+rVV10": -2.33, "RPBE": -1.49, "rev-vdW-DF2": -1.95}, {"member": "bare Ir(111), at 3.9 per nm²", "note": "The added atoms lie on the surface, and break none of its back bonds.", "r²SCAN+rVV10": -1.99, "RPBE": -1.17, "rev-vdW-DF2": -1.71}, {"member": "bare Ni(111), at 4.8 per nm²", "note": "The added atoms lie on the surface, and break none of its back bonds. Its own record lists a doubt.", "r²SCAN+rVV10": -2.58, "RPBE": -1.7, "rev-vdW-DF2": -2.19}, {"member": "bare Pd(111), at 3.8 per nm²", "note": "The added atoms lie on the surface, and break none of its back bonds. Its own record lists a doubt.", "r²SCAN+rVV10": -2.11, "RPBE": -1.28, "rev-vdW-DF2": -1.81}, {"member": "bare Pt(111), at 3.7 per nm²", "note": "The added atoms lie on the surface, and break none of its back bonds. Its own record lists a doubt.", "r²SCAN+rVV10": -1.61, "RPBE": -0.91, "rev-vdW-DF2": -1.4}, {"member": "bare Rh(111), at 4.0 per nm²", "note": "The added atoms lie on the surface, and break none of its back bonds. Its own record lists a doubt.", "r²SCAN+rVV10": -2.44, "RPBE": -1.62, "rev-vdW-DF2": -2.14}, {"member": "bare Ru(0001), at 4.0 per nm²", "note": "The added atoms lie on the surface, and break none of its back bonds.", "r²SCAN+rVV10": -2.84, "RPBE": -2.05, "rev-vdW-DF2": -2.57}, {"member": "bare Ti(0001), at 3.4 per nm²", "note": "The added atoms lie on the surface, and break none of its back bonds. Its own record lists a doubt.", "r²SCAN+rVV10": -3.97, "RPBE": -3.3, "rev-vdW-DF2": -3.77}], "agreement": {"margin": 0.03, "RPBE against r²SCAN+rVV10": {"on_each_member's_sign": {"agree": 12, "disagree": 0}, "on_each_pair's_order": {"agree": 62, "disagree": 3, "too_close_to_tell": 1}, "mean_difference": 0.76, "mean_absolute_difference_as_percent_of_the_mean_size": 32.5, "mean_absolute_difference_in_changes_between_members_as_percent_of_their_mean_size": 16.4}, "rev-vdW-DF2 against r²SCAN+rVV10": {"on_each_member's_sign": {"agree": 12, "disagree": 0}, "on_each_pair's_order": {"agree": 64, "disagree": 2}, "mean_difference": 0.281, "mean_absolute_difference_as_percent_of_the_mean_size": 12.0, "mean_absolute_difference_in_changes_between_members_as_percent_of_their_mean_size": 12.9}}}, {"quantity": "the change of the work function, in eV", "methods_and_checks": [{"for": ["bare Ag(111), at 3.5 per nm²", "bare Au(111), at 3.4 per nm²", "bare Cu(111), at 4.6 per nm²", "bare Ir(111), at 3.9 per nm²", "bare Pd(111), at 3.8 per nm²", "bare Pt(111), at 3.7 per nm²", "bare Rh(111), at 4.0 per nm²", "bare Ru(0001), at 4.0 per nm²", "bare Ti(0001), at 3.4 per nm²"], "about": "r²SCAN+rVV10, on the lowest structures that a search on learned potentials and DFT's relaxations found. A mean or a change counts from the starting surface. RPBE and rev-vdW-DF2 are single points on the r²SCAN+rVV10 structures and lattice, and of those only rev-vdW-DF2 has dispersion. The cell keeps the untreated lattice, so a modified layer can be strained. Energies have no zero-point, thermal or spin–orbit terms, and none is a barrier. Against measurements, r²SCAN+rVV10 overbound atoms on metals by a mean 12% of their bonds (28% for halogens), where RPBE erred by 5%, and its shifts of levels were off by 38%. Both missed our marks."}, {"for": ["bare Al(111), at 3.6 per nm²"], "about": "r²SCAN+rVV10, on the lowest structures that a search on learned potentials and DFT's relaxations found. A mean or a change counts from the starting surface. RPBE and rev-vdW-DF2 are single points on the r²SCAN+rVV10 structures and lattice, and of those only rev-vdW-DF2 has dispersion. The cell keeps the untreated lattice, so a modified layer can be strained. Energies have no zero-point, thermal or spin–orbit terms, and none is a barrier. Against measurements, r²SCAN+rVV10 overbound atoms on metals by a mean 12% of their bonds (28% for halogens), where RPBE erred by 5%, and its shifts of levels were off by 38%. Both missed our marks. A rebuilt layer's shift of levels depends on the structure that its search ended in, which all the methods share. In 76 such layers a second search moved it by a mean 22% (0.24 eV) in r²SCAN+rVV10, and by up to 2 eV, with a change of sign. It moved 78 plain overlayers' shifts by a mean 4%, and seven of those by 0.05 to 0.5 eV."}, {"for": ["bare Co(0001), at 4.8 per nm²", "bare Ni(111), at 4.8 per nm²"], "about": "r²SCAN+rVV10, on the lowest structures that a search on learned potentials and DFT's relaxations found. A mean or a change counts from the starting surface. The cell keeps the untreated lattice, so a modified layer can be strained. Energies have no zero-point, thermal or spin–orbit terms, and none is a barrier. Against measurements, r²SCAN+rVV10 overbound atoms on metals by a mean 12% of their bonds (28% for halogens), where RPBE erred by 5%, and its shifts of levels were off by 38%. Both missed our marks."}], "members": [{"member": "bare Ag(111), at 3.5 per nm²", "r²SCAN+rVV10": 1.02, "RPBE": 1.03, "rev-vdW-DF2": 0.92}, {"member": "bare Al(111), at 3.6 per nm²", "r²SCAN+rVV10": 0.82, "RPBE": 0.84, "rev-vdW-DF2": 0.85}, {"member": "bare Au(111), at 3.4 per nm²", "r²SCAN+rVV10": 0.54, "RPBE": 0.54, "rev-vdW-DF2": 0.43}, {"member": "bare Co(0001), at 4.8 per nm²", "note": "Its own record lists a doubt.", "r²SCAN+rVV10": 0.02, "RPBE": 0.07, "rev-vdW-DF2": 0.0}, {"member": "bare Cu(111), at 4.6 per nm²", "r²SCAN+rVV10": 0.29, "RPBE": 0.33, "rev-vdW-DF2": 0.27}, {"member": "bare Ir(111), at 3.9 per nm²", "r²SCAN+rVV10": -0.62, "RPBE": -0.59, "rev-vdW-DF2": -0.66}, {"member": "bare Ni(111), at 4.8 per nm²", "note": "Its own record lists a doubt.", "r²SCAN+rVV10": 0.21, "RPBE": 0.01, "rev-vdW-DF2": -0.08}, {"member": "bare Pd(111), at 3.8 per nm²", "note": "Its own record lists a doubt.", "r²SCAN+rVV10": 0.33, "RPBE": 0.3, "rev-vdW-DF2": 0.16}, {"member": "bare Pt(111), at 3.7 per nm²", "note": "Its own record lists a doubt.", "r²SCAN+rVV10": -0.17, "RPBE": -0.15, "rev-vdW-DF2": -0.26}, {"member": "bare Rh(111), at 4.0 per nm²", "note": "Its own record lists a doubt.", "r²SCAN+rVV10": -0.09, "RPBE": -0.11, "rev-vdW-DF2": -0.23}, {"member": "bare Ru(0001), at 4.0 per nm²", "r²SCAN+rVV10": -0.1, "RPBE": -0.07, "rev-vdW-DF2": -0.17}, {"member": "bare Ti(0001), at 3.4 per nm²", "note": "Its own record lists a doubt.", "r²SCAN+rVV10": -0.02, "RPBE": -0.11, "rev-vdW-DF2": -0.27}], "agreement": {"margin": 0.03, "RPBE against r²SCAN+rVV10": {"on_each_member's_sign": {"agree": 9, "disagree": 0, "too_close_to_tell": 3}, "on_each_pair's_order": {"agree": 61, "disagree": 2, "too_close_to_tell": 3}, "mean_difference": -0.0117, "mean_absolute_difference_as_percent_of_the_mean_size": 12.8, "mean_absolute_difference_in_changes_between_members_as_percent_of_their_mean_size": 13.4}, "rev-vdW-DF2 against r²SCAN+rVV10": {"on_each_member's_sign": {"agree": 9, "disagree": 1, "too_close_to_tell": 2}, "on_each_pair's_order": {"agree": 59, "disagree": 4, "too_close_to_tell": 3}, "mean_difference": -0.106, "mean_absolute_difference_as_percent_of_the_mean_size": 31.4, "mean_absolute_difference_in_changes_between_members_as_percent_of_their_mean_size": 21.0}}}]}